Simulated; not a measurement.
{"formula": "Y3Sn4", "space_group": "Cmcm", "property": "optical response and colour of a metal", "method": {"name": "r²SCAN", "program": "dft", "known_error": "In our tests on 21 metals, its reflectance near 633 nm missed the measured one by 4 percentage points in the median, but by 19 to 28 in copper, TiN and AuAl₂, and in an earlier test by 38 in VN."}, "notes": ["The spectrum is that of independent particles, without local fields or spin–orbit coupling. The free electrons' damping isn't calculated, but taken as 0.1 eV. The transitions between bands are smeared by 0.1 eV, and their lifetimes, which would smooth peaks and dips, are left out.", "A reflectance is a flat surface's at normal incidence, and the colour is that of its mirror reflection in daylight. They and ε are means over polarisations. The film is free-standing and has that mean ε, and the sunlight is AM1.5G. The sphere is far smaller than the wavelength, and a value for a range is a mean over photon energy.", "The lowest plasmon is taken as the first energy at which ε₁ rises through zero with an ε₂ under 2, or under 5 if that zero is sharp. The strongest peak of energy loss can lie far higher. Over 8 eV ε₁ often grazes zero, so the plasmon can be many eV wide, and another zero could have counted. Its energy hasn't been tested against measurement."], "values": {"unscreened_plasma_energy_of_free_electrons_eV": 2.9, "least_unscreened_plasma_energy_over_polarisations_eV": 2.48, "polarisation_of_plasmon_and_onset": "along a", "lowest_plasmon_eV": 13.75, "interband_onset_eV": null, "reflectance_percent": {"450 nm": 51, "550 nm": 48, "633 nm": 51, "650 nm": 51}, "permittivity_at_633_nm": {"ε1": 2.1, "ε2": 19}, "interband_ε2": {"0.5 eV": 22, "0.75 eV": 31, "1 eV": 30, "1.25 eV": 33, "1.5 eV": 27, "2 eV": 18, "3 eV": 16, "5 eV": 8.6}, "colour_CIELAB": {"L*": 76, "a*": 1, "b*": -2, "C*": 2}, "sunlight_absorbed_by_an_opaque_piece_percent": 46, "daylight_through_a_10_nm_film_percent": 25, "width_of_hyperbolic_range_eV": 0.0, "absorption_of_a_small_sphere_in_water_um2_per_um3": {"400 to 700 nm": 13, "700 to 1350 nm": 4.6}, "mean_interband_ε2_from_800_to_2500_nm": 30}, "structure": {"cell": {"a": 4.33, "b": 11.439, "c": 15.507}, "sites": [["Y", "4c", 0, 0.0629, 0.25], ["Y", "8f", 0, 0.3369, 0.0973], ["Sn", "4a", 0, 0, 0], ["Sn", "4c", 0, 0.7963, 0.25], ["Sn", "8f", 0, 0.3725, 0.6081]], "relaxed_in": "r²SCAN", "starting_structure": "a calculated one, made by putting other elements into a structure from the Materials Project or the Crystallography Open Database and relaxing it with the learned potential PET-OMat"}, "ground_state": {"method": "r²SCAN", "program": "dft", "energy_above_hull_meV_per_atom": 13, "magnetic_order": "none"}, "notes_on_the_results": {"notes": ["The free electrons' plasma energy is 2.90 eV (3.2 along a, 2.5 along b and 3.0 along c). The plasmon is given for light polarised along a, where the crystal conducts best. That polarisation's ε₁ first rises through zero at 0.60 eV, but with an ε₂ of 20 that is too damped to count as a plasmon. The lowest zero that is sharp, or has little loss, is the plasmon at 13.75 eV.", "Up to 8 eV, the mean ε₂ of the transitions between bands has a local peak of 32 at 1.2 eV. For light polarised along a, the ε₂ of the transitions between bands is already over 1 at 0.3 eV, the lowest energy that is looked at, so no onset is given. A clear window, in which it stays under 1 just above the plasmon, is looked for only where the plasmon lies under 5 eV.", "At 633 nm, by axis, ε is 5.4 + 15i along a, 1.9 + 20i along b and −1.0 + 21i along c. Depending on the polarisation, it reflects 44% along a, 52% along b and 55% along c, a contrast of 11 points.", "The absorption of a small sphere of it in water has no strong, clear peak between 0.5 and 5 eV, but rises to 63 μm² per μm³ by 5 eV. The sphere's plasmon needs ε₁ near −3.5 and a small ε₂.", "From 2.55 eV to 3.35 eV, ε₁ is negative for one polarisation and positive for another, and that is the widest of several such stretches. But to count as hyperbolic it has to be larger in size than ε₂ in both, and no such range is 0.05 eV wide. Within that stretch it comes nearest at 2.88 eV, where ε is 4.8 + 17i along a, −1.3 + 17i along b and −3.4 + 15i along c."]}, "run_times": {"this_property": ["r²SCAN single point with independent-particle optics (14 atoms, 160 k-points, 40-point k-mesh for the optics, 226 bands, k·p interpolation between the k-points): 5.0 min on 4 vCPUs (Intel Xeon)."]}}